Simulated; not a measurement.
{"subject": "Diffusion of one Ni adatom on Cu(110) under 3% of biaxial compression", "series": ["Adatoms on Cu(110) under 3% of biaxial compression, in which the adatom changes", "Ni adatoms on Cu(110), under strain, in which the biaxial strain changes"], "substrate": "The cell has Cu₈₄ and one adatom, in 9.77 × 10.36 Å at 90°, and is 23.1 Å high. It was cut from the fcc crystal (a = 3.561 Å in r²SCAN+rVV10), with close-packed rows along x, and its lowest 36 atoms are held. The clean slab was relaxed in each semilocal method, also from one random shake, which found nothing lower by over 0.02 eV. No other reconstruction was tried, whatever the real face does.", "method": {"r²SCAN+rVV10": "Plane-wave PAW in the DFT code, with a cutoff of 510 eV (the middle of a smooth one), 3 × 3 k-points centred on Γ, Gaussian smearing of 0.15 eV extrapolated to zero, and a dipole correction. Spin is collinear, with a free moment. Each site and saddle is converged to 0.03 eV/Å on DFT's own forces, and each saddle's DFT curvature along its path is negative or nearly zero, unless a doubt says otherwise. Forces had an SCF tolerance of 1e-6 eV an atom, which is looser than the default. Each energy had the default, and the program's search for lower electronic states.", "PBEsol": "Converged in the same way at its own lattice constant (+0.1%), with a cutoff of 420 eV. Its points began at r²SCAN+rVV10's, and it had no search of its own for other sites or paths.", "RPBE": "Converged in the same way at its own lattice constant (+3.2%), with a cutoff of 420 eV. Its points began at r²SCAN+rVV10's, and it had no search of its own for other sites or paths.", "search": "The learned potential PET-OMat-S v1.0.0, corrected to this case's 21 r²SCAN+rVV10 points, proposed the structures. From 6 unlike places it found 2 sites and traced 4 paths between sites, and 3 exchanges with one surface atom, of which DFT followed the lowest if it came within about 0.6 eV of the hops. Every energy here is DFT's, but which sites a saddle joins, and the stability of each point in other directions, rest on that corrected potential.", "left_out": "The energies have no zero-point or thermal part, and no spin–orbit coupling. The cell is neutral, and the surface has no defects but those named."}, "known_errors": ["No measurement on a strained, capped, alloyed or partly covered metal was compared. Against 87 measured barriers on flat faces, mostly of metals, r²SCAN+rVV10's median error is 26% (0.08 eV), more often too high than too low, which misses our mark of 20%. Between cases that share an adatom or a substrate and differ by over 0.1 eV, it has the right order in 169 of 186 pairs, with a mean error of 47% of the mean difference. The measurements have errors too, and those of different laboratories sometimes differ severalfold. On the 67 that all three have, the median errors are 25% in r²SCAN+rVV10, 26% in PBEsol and 19% in RPBE.", "Against 26 measured adsorption energies of metal atoms, nearly all on metals, r²SCAN+rVV10's median error is 26% (0.53 eV; always guessing the measured median gives 15%), and it binds too strongly in 21. That misses our mark of 10%.", "A harder search from other starts, begun on another potential, was made for 24 random cases of this sort. It changed none of 31 barriers by over 0.03 eV, and 2 more had a value in only one of the searches. Rearranged structures are only met by chance, and it met one over 0.1 eV below the usual search's lowest in 1 of those cases. In one its lowest site was 1.6 eV (20%) higher.", "In 15 random cases on flat metals, two more layers with a finer k-mesh and more vacuum changed barriers by a mean of 0.01 eV (2% of their mean size) and at most 0.03 eV, and adsorption energies by a mean of 0.04 eV (1% or less of their mean size) and at most 0.14 eV. In 1 case the larger cell gave no barrier. In one more the two cells' lowest sites were unlike structures, 2.8 eV apart.", "In 11 random cases on flat metals, a wider cell changed barriers by a mean of 0.01 eV (3% of their mean size) and at most 0.07 eV, and adsorption energies by a mean of 0.04 eV (1% of their mean size) and at most 0.11 eV. In one more the two cells' lowest sites were unlike structures, 1.1 eV apart."], "meanings": "An adsorption energy is from the clean slab and the free atom, and is negative where the atom binds. A barrier for hopping is the highest saddle on the lowest route that was found from the adatom's lowest site to a copy of it, less that site's energy. A structure counts as rearranged, and not as a site, if an atom of the slab has left its place, or if the adatom lies over 2 Å below where it would touch the slab from above (by covalent radii). In an exchange the adatom takes a surface atom's place, and that atom becomes the adatom. Its barrier also counts from the lowest site.", "energies_eV": {"barrier for hopping, in any other direction": {"r²SCAN+rVV10": 1.371, "PBEsol": 1.776, "RPBE": 1.421}, "barrier for exchange with a surface atom": {"r²SCAN+rVV10": 0.198, "PBEsol": 0.217, "RPBE": 0.171}, "adsorption energy": {"r²SCAN+rVV10": -3.805, "PBEsol": -4.509, "RPBE": -3.321}}, "not_found": ["The barrier for hopping in the easiest direction isn't given in r²SCAN+rVV10, PBEsol and RPBE, as r²SCAN+rVV10's lowest route shares its saddle with a downhill exchange, so the atom may be trapped on the way. That route's top lies 0.20, 0.22 and 0.17 eV above the site."], "agreement_between_methods": ["The adsorption energy spans 1.188 eV among these 3 methods, or 31% of their mean size.", "They agree on the sign of each energy that more than one of them gives."], "rates_per_second": {"about": "At 25, 100, 250 and 400 °C, for crossing one copy of that saddle from the site that its barrier counts from, by transition-state theory with no tunnelling or recrossing. Every method takes r²SCAN+rVV10's prefactors, which treat the adatom alone, on a held slab, as a quantum harmonic oscillator. The prefactors haven't been checked against measurements, and an error of 0.1 eV in a barrier changes a rate 49-fold at 25 °C and 5.6-fold at 400 °C.", "hopping, in any other direction": {"prefactor": "5.8e12, 5.7e12, 5.7e12, 5.6e12 (from vibrations of 3.4, 5.5 and 5.9 THz at the site, and 3.4 and 5.8 THz across the saddle)", "r²SCAN+rVV10": "3.9e-11, 1.7e-6, 3.5e-1, 3.1e2", "PBEsol": "5.5e-18, 5.9e-12, 4.4e-5, 2.9e-1", "RPBE": "5.5e-12, 3.7e-7, 1.2e-1, 1.3e2", "fastest_over_slowest": "7.0e6, 3.0e5, 8.0e3, 1.1e3"}, "exchange with a surface atom": {"prefactor": "5.8e12, 5.7e12, 5.7e12, 5.6e12 (assumed to be that for hopping in any other direction, so these rates may be tenfold off or more)", "note": "The barrier is under 3 kT from 400 °C in RPBE. The motion is then no longer by separate hops, and the rate is only a scale.", "r²SCAN+rVV10": "2.6e9, 1.2e10, 7.0e10, 1.9e11", "PBEsol": "1.2e9, 6.7e9, 4.6e10, 1.3e11", "RPBE": "7.5e9, 2.8e10, 1.3e11, 3.0e11", "fastest_over_slowest": "6, 4.2, 2.8, 2.2"}}, "routes_in_r²SCAN+rVV10": {"barrier for hopping, in any other direction": "The route runs across the close-packed rows. On the corrected potential the route has 3 moves, of 1.4, 2.3 and 1.4 Å, and advances by (0.0, -3.5) Å.", "barrier for exchange with a surface atom": "On the corrected potential the Cu atom that is pushed out ends 4.2 Å from where the adatom was, across the close-packed rows."}, "sites_and_saddles_in_r²SCAN+rVV10": {"lowest site": {"place": "a hollow of the trough", "nearest_neighbours_A": "1 Cu at 2.31, 4 Cu at 2.38", "height_over_the_clean_slab's_outermost_atom_A": 1.05, "most_displaced_atom_of_the_slab": "Cu, by 0.06 Å", "adatom's_Bader_charge_e": -0.09, "adatom's_Hirshfeld_moment_muB": 0.07, "cell's_moment_muB": 0.06, "change_in_the_work_function_eV": -0.01, "atoms_around_the_adatom_A": "Ni 0.00 0.00 0.00; Cu -0.01 0.00 -2.31; Cu 1.21 1.78 -1.02; Cu 1.21 -1.78 -1.02; Cu -1.23 1.77 -1.02; Cu -1.23 -1.77 -1.02; Cu 2.42 0.00 -2.21; Cu -2.45 0.00 -2.21; Cu -0.01 -3.47 -2.28; Cu -0.01 3.47 -2.28; Cu 1.21 1.73 -3.58; Cu 1.21 -1.73 -3.58; Cu -1.24 1.73 -3.58; Cu -1.24 -1.73 -3.58; Cu 3.65 1.75 -1.04; Cu 3.65 -1.75 -1.04; Cu -3.67 1.75 -1.04; Cu -3.67 -1.75 -1.04"}, "saddle of the hop in the easiest direction, whose barrier isn't given": {"energy_over_the_lowest_site_eV": 0.198, "nearest_neighbours_A": "1 Cu at 2.28, 2 Cu at 2.33, 1 Cu at 2.43, 1 Cu at 2.54, 1 Cu at 2.71", "height_over_the_clean_slab's_outermost_atom_A": 0.83, "most_displaced_atom_of_the_slab": "Cu, by 0.88 Å", "adatom's_Bader_charge_e": -0.1, "adatom's_Hirshfeld_moment_muB": 0.25, "cell's_moment_muB": 0.2, "change_in_the_work_function_eV": 0.07, "adatom's_rough_share_of_the_motion_along_the_path": 0.41, "atoms_around_the_adatom_A": "Ni 0.00 0.00 0.00; Cu -0.67 0.24 -2.17; Cu 0.59 2.10 -0.80; Cu 0.59 -2.23 -0.37; Cu -1.78 -1.46 -0.79; Cu 1.70 0.17 -1.87; Cu -1.82 1.86 -0.76; Cu 2.94 -1.57 -0.76; Cu 3.00 1.98 -0.80; Cu 0.55 -1.48 -3.37; Cu -3.12 0.22 -2.03; Cu -0.68 -3.22 -2.12; Cu 0.56 1.99 -3.34; Cu -1.90 -1.48 -3.38"}, "saddle of the hop in another direction": {"energy_over_the_lowest_site_eV": 1.371, "place": "a short bridge, on a row", "nearest_neighbours_A": "2 Cu at 2.31", "height_over_the_clean_slab's_outermost_atom_A": 2.0, "most_displaced_atom_of_the_slab": "Cu, by 0.06 Å", "adatom's_Bader_charge_e": 0.02, "adatom's_Hirshfeld_moment_muB": 1.23, "cell's_moment_muB": 1.27, "change_in_the_work_function_eV": -0.16, "adatom's_rough_share_of_the_motion_along_the_path": 0.98, "atoms_around_the_adatom_A": "Ni 0.00 0.00 0.00; Cu -1.23 0.00 -1.95; Cu 1.24 0.00 -1.95; Cu 0.00 1.72 -3.20; Cu 0.00 -1.72 -3.20; Cu -3.66 0.00 -1.99; Cu -1.22 3.45 -1.99; Cu -1.22 -3.45 -1.99; Cu 1.23 3.45 -1.99; Cu 1.23 -3.45 -1.99; Cu 3.67 0.00 -1.99"}, "end of the exchange": {"nearest_neighbours_A": "1 Cu at 2.38, 2 Cu at 2.40, 1 Cu at 2.41, 1 Cu at 2.42, 1 Cu at 2.43, 1 Cu at 2.44, 1 Cu at 2.47", "height_over_the_clean_slab's_outermost_atom_A": -0.06, "most_displaced_atom_of_the_slab": "Cu, by 2.34 Å, with its neighbours 1 Cu at 2.38, 1 Ni at 2.38, 1 Cu at 2.40, 1 Cu at 2.43, 1 Cu at 2.45 Å", "place": "in the place of the atom that it pushed out", "adatom's_Bader_charge_e": -0.09, "adatom's_Hirshfeld_moment_muB": 0.0, "change_in_the_work_function_eV": 0.03, "atoms_around_the_adatom_A": "Ni 0.00 0.00 0.00; Cu 1.13 -1.73 1.19; Cu 1.21 1.71 -1.16; Cu -1.22 1.71 -1.16; Cu -1.22 -1.76 -1.11; Cu -2.42 -0.01 0.08; Cu 2.43 0.01 0.10; Cu 1.21 -1.76 -1.19; Cu -0.01 -0.03 -2.47; Cu 0.00 3.43 0.06; Cu -2.44 -0.04 -2.45; Cu 2.44 -0.03 -2.46; Cu -0.01 -3.55 0.10; Cu 3.66 1.70 -1.15; Cu -3.66 1.70 -1.14"}, "other site 1": {"energy_over_the_lowest_site_eV": 0.048, "nearest_neighbours_A": "1 Cu at 2.33, 2 Cu at 2.34, 1 Cu at 2.40, 1 Cu at 2.53, 1 Cu at 2.54", "height_over_the_clean_slab's_outermost_atom_A": 0.62, "most_displaced_atom_of_the_slab": "Cu, by 1.36 Å, with its neighbours 1 Ni at 2.33, 2 Cu at 2.39, 1 Cu at 2.45, 2 Cu at 2.58 Å", "adatom's_Bader_charge_e": -0.08, "adatom's_Hirshfeld_moment_muB": 0.27, "cell's_moment_muB": 0.24, "change_in_the_work_function_eV": 0.09, "atoms_around_the_adatom_A": "Ni 0.00 0.00 0.00; Cu 0.00 -2.33 0.09; Cu -1.21 0.59 -1.91; Cu 1.21 0.59 -1.91; Cu 0.00 2.33 -0.59; Cu -2.20 -1.14 -0.55; Cu 2.20 -1.14 -0.55; Cu -2.43 2.24 -0.59; Cu 2.43 2.24 -0.59; Cu 0.00 -1.17 -3.15; Cu -1.22 -2.92 -1.87; Cu 1.22 -2.92 -1.87; Cu 0.00 2.33 -3.18; Cu -3.64 0.51 -1.79; Cu 3.64 0.51 -1.79; Cu -2.44 -1.17 -3.14; Cu 2.44 -1.17 -3.14"}}, "clean_surface": {"work_function_eV": {"r²SCAN+rVV10": 4.35, "PBEsol": 4.4, "RPBE": 4.12}, "top_layer's_d_band_centre_from_the_Fermi_level_eV": {"r²SCAN+rVV10": {"Cu": -2.53}}}, "free_atom": {"moment_muB": {"r²SCAN+rVV10": 2.0, "PBEsol": 2.0, "RPBE": 2.0}}, "run_times": ["r²SCAN+rVV10 relaxation of a bulk metal in the DFT code (1 atoms): 8 s on 8 vCPUs (AMD EPYC).", "r²SCAN+rVV10 relaxation of a clean slab (84 atoms): 511 s on 16 vCPUs (AMD EPYC).", "search for sites and paths on the learned potential PET-OMat-S v1.0.0 (85 atoms): 115 s on 8 vCPUs (AMD EPYC).", "r²SCAN+rVV10 single points that steer the search in the DFT code, 5 runs (85 atoms): 15 to 51 s each on one H100.", "search for sites and paths on the learned potential PET-OMat-S v1.0.0, corrected to the DFT points so far, 2 runs (85 atoms): 255 to 352 s each on 8 vCPUs (AMD EPYC).", "r²SCAN+rVV10 points that settle a minimum, and its search for lower states, in the DFT code, 3 runs (85 atoms): 42 to 55 s each on one H100.", "r²SCAN+rVV10 points that settle a saddle, and its search for lower states, in the DFT code, 3 runs (85 atoms): 66 to 103 s each on one H100.", "r²SCAN+rVV10 single point of a clean slab, with the search for lower states, in the DFT code (84 atoms): 974 s on 16 vCPUs (AMD EPYC).", "r²SCAN+rVV10 states of a free atom in the DFT code (1 atoms): 150 s on 8 vCPUs (AMD EPYC).", "r²SCAN+rVV10 single points for the adatom's vibrations in the DFT code, 2 runs (85 atoms): 56 to 82 s each on one H100.", "PBEsol relaxation of a bulk metal in the DFT code (1 atoms): 7 s on 8 vCPUs (AMD EPYC).", "PBEsol relaxation of a clean slab, 2 runs (84 atoms): 38 to 407 s each on 16 vCPUs (Intel Xeon).", "PBEsol single point of a clean slab, with the search for lower states, in the DFT code (84 atoms): 238 s on 16 vCPUs (AMD EPYC).", "PBEsol states of a free atom in the DFT code (1 atoms): 58 s on 8 vCPUs (AMD EPYC).", "PBEsol points that settle a minimum, and its search for lower states, in the DFT code, 2 runs (85 atoms): 34 to 37 s each on one H100.", "PBEsol points that settle a saddle, and its search for lower states, in the DFT code, 3 runs (85 atoms): 37 to 39 s each on one H100.", "RPBE relaxation of a bulk metal in the DFT code (1 atoms): 6 s on 8 vCPUs (AMD EPYC).", "RPBE relaxation of a clean slab, 2 runs (84 atoms): 22 to 521 s each on 16 vCPUs (AMD EPYC, Intel Xeon).", "RPBE single point of a clean slab, with the search for lower states, in the DFT code (84 atoms): 299 s on 16 vCPUs (AMD EPYC).", "RPBE states of a free atom in the DFT code (1 atoms): 18 s on 8 vCPUs (AMD EPYC).", "RPBE points that settle a minimum, and its search for lower states, in the DFT code, 2 runs (85 atoms): 33 to 34 s each on one H100.", "RPBE points that settle a saddle, and its search for lower states, in the DFT code, 3 runs (85 atoms): 41 to 69 s each on one H100."]}